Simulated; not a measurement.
{"formula": "CsBSe3", "space_group": "P2_1/c", "property": "relaxed structure and formation energy", "method": {"name": "r²SCAN+rVV10", "program": "dft", "known_error": "On compounds with a large volume per atom in our tests, it missed measured formation enthalpies by 0.06 eV per atom and volumes by 1.7% on average. Its competing phases and elements may have used any of our builds. Put on one zero, their energies agreed within 0.13 meV per atom in nine of ten, but about one magnetic run in fifty ended in another state."}, "notes": ["A learned potential took the relaxation's first steps, and DFT finished it. No distortion of lower symmetry was looked for, except any that an order of spins or orbitals brings, so the crystal may be unstable against one.", "The hull is built from a list of measured and predicted phases of these elements, in the same method. Most of those were relaxed by a learned potential and then loosely by DFT, which in a few left the potential's cell as it was.", "A label such as Se1 counts that element's sites, in the structure's order.", "The formation energy is relative to bcc Cs, α-rhombohedral B and trigonal Se.", "Our list of phases has no other structure of this formula, so none was compared.", "The gap in r²SCAN+rVV10 is typically 20 to 30% too narrow, by our tests."], "values": {"formation_energy_eV_per_atom": -0.706, "energy_above_hull_meV_per_atom": 0, "cohesive_energy_eV_per_atom": 3.74, "band_gap_eV": 1.96, "gap_is_direct": false, "least_direct_gap_eV": 2.06, "density_g_per_cm3": 4.48, "volume_Å3_per_atom": 28.22, "magnetic_order": "none", "dimensions_of_bonding": 3, "is_polar": false, "nearest_neighbours_Å": {"B–Se": 2.04, "Cs–Se": 3.57}, "neighbours": {"Cs": "11 Se at 3.57 to 4.07 Å [1 more Se at 4.39 Å]", "B": "4 Se at 2.04 to 2.09 Å", "Se1": "2 B at 2.05 and 2.08 Å (99° apart) and 4 Cs at 3.57 to 4.07 Å", "Se2": "1 B at 2.04 Å, 1 Se at 2.37 Å (B–Se–Se 92°) and 4 Cs at 3.72 to 3.90 Å", "Se3": "1 B at 2.09 Å, 1 Se at 2.37 Å (B–Se–Se 95°) and 3 Cs (1 at 3.78, 1 at 3.79 and 1 at 3.86 Å)"}, "shortest_distances_of_other_pairs_Å": {"Cs–B": 3.96}, "lowest_mixture_of_other_formulas": [{"formula": "Cs3B3Se10", "space_group": "P-1", "share_of_atoms": 0.879, "formation_energy_eV_per_atom": -0.667, "structure_is_from": "the Materials Project"}, {"formula": "Cs4B9Se9", "space_group": "P-1", "share_of_atoms": 0.067, "formation_energy_eV_per_atom": -0.712, "structure_is_from": "the Materials Project"}, {"formula": "Cs3BSe3", "space_group": "P2_1/c", "share_of_atoms": 0.053, "formation_energy_eV_per_atom": -1.138, "structure_is_by_analogy": true}], "energy_above_that_mixture_meV_per_atom": -11}, "measured": ["Measured at an unlisted temperature: a = 7.570 Å, b = 12.791 Å, c = 6.171 Å and β = 107.09° (Lindemann et al., Journal of Solid State Chemistry, 2001; COD 1511083). The relaxed volume is 1.2% smaller. In the measured cell, the relaxed fractional coordinates put every atom within 0.04 Å of its measured place.", "Measured: volume 28.56 Å³/atom (diffraction)."], "structure": {"cell": {"a": 7.515, "b": 12.747, "c": 6.162, "beta": 107.02}, "sites": [["Cs", "4e", 0.241, 0.0768, 0.2879], ["B", "4e", 0.2011, 0.7297, 0.1542], ["Se", "4e", 0.0437, 0.6935, 0.8315], ["Se", "4e", 0.2959, 0.5923, 0.3189], ["Se", "4e", 0.4382, 0.6824, 0.6622]], "relaxed_in": "r²SCAN+rVV10", "before_relaxation": {"source": "a measured one from the Crystallography Open Database", "space_group": "P2_1/c", "cell": {"a": 7.57, "b": 12.791, "c": 6.171, "beta": 107.09}, "sites": [["Cs", "4e", 0.239, 0.0774, 0.2872], ["B", "4e", 0.2056, 0.7307, 0.1534], ["Se", "4e", 0.0475, 0.6947, 0.8323], ["Se", "4e", 0.2999, 0.5933, 0.3196], ["Se", "4e", 0.4382, 0.6818, 0.6621]]}}, "notes_on_the_results": {"notes": ["Through its 4 Se, B shares corners with 2 B (B–Se–B 99°). That count leaves out Cs.", "The relaxed crystal is itself among the listed phases, one from the Materials Project, and the Materials Project or the COD lists a sample in its space group.", "No moments survive from a start with parallel spins.", "The band gap is indirect, from a point near k = (0.06, 0, −0.16) to a point near k = (0.2, 0, 0.33). The least direct gap lies at a point near k = (0.13, 0, −0.21). Here k is in the reciprocal axes of the conventional cell."]}, "run_times": {"relaxation_and_ground_state": ["r²SCAN+rVV10 single point, 2 runs (20 atoms): 15 s (90 k-points) and 16 s (20 k-points, spin-polarised) on 16 vCPUs (AMD EPYC).", "r²SCAN+rVV10 relaxation (20 atoms, 20 k-points, 7 steps): 19 s on 16 vCPUs (AMD EPYC).", "r²SCAN+rVV10 single point with band energies, 4 runs (20 atoms, 20 k-points): from 9 s (bands at 11 k-points) to 18 s (bands at 60 k-points) on 16 vCPUs (AMD EPYC), summing to 56 s.", "Together these used 28 vCPU-minutes."]}}